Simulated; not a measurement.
{"formula": "AlTi4N3", "space_group": "P6_3/mmc", "property": "the elastic constants, and the bulk, shear and Young's moduli", "method": {"name": "small strains, starting from the crystal as relaxed in OFR2", "program": "VASP 6.6.1", "run_in": "OFR2", "as_run": ["VASP strained the relaxed crystal, in OFR2."], "in_general": "The cell is strained slightly along each independent direction, its atoms are relaxed, and the elastic constants are read from the stresses, in the ground state's own method and magnetic order. The moduli are Hill's means for a dense polycrystal at 0 K. They say how a perfect crystal gives at first, and nothing of when it yields or breaks. Our DFT code, VASP or ABINIT gives the forces and stresses, and our own scripts fit the constants to them. Outside our DFT code they also relax the atoms, and they correct VASP's stress for its cutoff."}, "notes": ["VASP strained the relaxed crystal, in OFR2."], "structure": {"cell": {"a": 2.969, "c": 23.327}, "sites": [["Al", "2c", "1/3", "2/3", 0.25], ["Ti", "4e", 0, 0, 0.1545], ["Ti", "4f", "1/3", "2/3", 0.0539], ["N", "2a", 0, 0, 0], ["N", "4f", "1/3", "2/3", 0.6054]], "relaxed_in": "OFR2", "starting_structure": "a measured one from the Crystallography Open Database"}, "values": {"bulk_modulus_in_GPa": 214, "shear_modulus_in_GPa": 162, "Young's_modulus_in_GPa": 387}, "notes_on_the_results": {"notes": ["Elastic constants in GPa (atoms relaxed under strains of about 2%, x along a and y in the plane of a and b): C₁₁ = 435, C₁₂ = 111, C₁₃ = 111, C₃₃ = 392, C₄₄ = 169.", "A polycrystal, by Hill's mean: bulk modulus 214 GPa, shear modulus 162 GPa, Young's modulus 387 GPa, Poisson's ratio 0.20."]}, "run_times": {"this_calculation": ["The learned potential PET-OMat, finite-difference Hessian to precondition DFT's relaxation, 4 runs (16 atoms): 9 to 10 s each on 4 vCPUs (AMD EPYC), summing to 37 s.", "VASP, OFR2 relaxation in a fixed cell for the elastic constants, 2 runs (16 atoms, 1,083 k-points, 3 steps): 19 min each on 16 vCPUs (AMD EPYC).", "VASP, OFR2 relaxation in a fixed cell for the elastic constants, 2 runs (16 atoms, 1,083 k-points, 3 steps): 39 to 53 min each on 32 vCPUs (AMD EPYC).", "Together these used 59 vCPU-hours."]}}